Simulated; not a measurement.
{"step": "Ni(dmap)* → Ni* + dmap*", "abbreviations": {"dmap": "1-dimethylamino-2-propoxide, C5H12NO"}, "face": "NiSi(111)", "about": "Part of a network of reactions for the thermal atomic layer deposition of NiSi on itself. The slab was cut from the crystal at rev-vdW-DF2's lattice (a = 5.156, b = 3.364, c = 5.600 Å), and is 8.2 Å thick, with its lowest 57% of atoms held and Ni and Si outermost. In rev-vdW-DF2 it had the lowest surface energy, by only 1 to 3%, of 39 endings of 9 low-index faces that aren't polar, each in its smallest cell, at chemical potentials midway between those of the film's equilibria with its two neighbouring solids. In rev-vdW-DF2's tests of this slab with Cl, CO and an adatom, a finer k-mesh than the energies' moved an energy of adsorption by up to 0.01 eV (0.8%), a wider cell (where the site was the same) by 0.009 eV (0.7%), and more held layers by 0.03 eV (2.3%), where the percentages are of those energies' mean size.", "method": "Plane-wave PAW DFT in our DFT code. rev-vdW-DF2 made the structures and vibrations, from starts that learned potentials proposed, and r²SCAN+rVV10, optB88-vdW and RPBE are single points on those structures. optB88-vdW is close kin to rev-vdW-DF2, so their agreement shows little, and RPBE has no dispersion, so it binds large fragments too weakly. A star marks what is adsorbed. Each fragment is alone in its cell on a clean face, where a film that grows is crowded and rough. Energies are electronic, with no zero-point energy unless they say so. The slab is Ni42Si48, with its lowest 51 atoms held, in a cell of 1.16 nm² by 25 Å, with a dipole correction. Its k-mesh is 2×2 shifted for structures and 3×3 shifted for energies, which are extrapolated from a Gaussian smearing of 0.2 eV. Each energy had a search for lower electronic states. rev-vdW-DF2's also tested for a magnet, and the other methods have spin only where it found one. Wavenumbers are with the slab held still, so by the reduced mass the stretch of a bond to one of its atoms is too low, by up to about half where that atom is much the lighter. Reactants and products are each at their lowest found, and apart, from runs that aren't among those timed here. Atoms count as bonded within 1.22 times the sum of their covalent radii plus 0.1 Å, and hollows of different stacking aren't told apart.", "search": "The learned potential PET-MAD began 32 scans, and refined the lowest, which it also tried at 24 other places. Another learned potential climbed from 32 copies of the lowest tops. DFT tried 2 of the lowest paths, and a lower one may exist. Moves between sites and conformers are taken to be faster than the step. One calculator jumped between all these structures, which is the likely cause of any warning on its trajectory's energy.", "known_errors": ["Against 15 barriers of small molecules on Ru, Rh, Ir and NiAl, derived from measurements (three are those of functionals that match molecular beams, one of them RPBE), the mean absolute error was 0.41 eV (46% of the mean size) in rev-vdW-DF2, 0.50 (55%) in r²SCAN+rVV10, 0.35 (39%) in optB88-vdW and 0.16 (18%) in RPBE. On average rev-vdW-DF2 put the 7 from the gas 0.56 eV (77%) too low, the 5 splittings on the surface 0.29 eV (31%) too low and the 3 recombinations 0.28 eV (22%) too high. In rev-vdW-DF2, 29 differences between them of over 0.2 eV (0.87 on average) were 58% off, and 86% had the right sign. So rev-vdW-DF2 missed our pass mark (0.2 eV and 25%, with differences under 50% off and 85% right in sign). RPBE met it. Trends between faces are barely tested. No measured case had a halogen, a precursor or a large ligand, or was on Mo or a silicide.", "In all 26 whole reactions that were checked against tabulated enthalpies (of metal halides, carbonyls and RuO₄), all four methods put the way from the gaseous precursor to the film too far uphill, by a mean 1.6 to 1.9 eV a molecule (47% to 57% of the mean size). Their spread doesn't show this error, and how it's shared among the steps is unknown.", "A random 162 steps were searched again on PET-MAD alone, about three times as hard and from another seed. In rev-vdW-DF2 its top was over 0.1 eV lower (about 14% of a typical barrier) in 24, and that much higher in 11. Only 10 of the lower ones were converged saddles that lead to the products, and those were at most 0.5 eV lower.", "As a test of the program alone, VASP made r²SCAN+rVV10 single points on the same structures for 1099 steps of smaller fragments without spin. Its barriers differed from our DFT code's by a mean 0.004 eV (0.6% of their mean size), and by at most 0.03."], "outcome": "The top is a saddle that was converged on DFT's forces, with a negative curvature along its mode. DFT relaxations from its two sides gave the structures before and after it. Those could stop at 0.05 eV/Å, so either may be a shelf and no true minimum.", "reaction_energy_eV": {"rev-vdW-DF2": 0.34, "r²SCAN+rVV10": 0.39, "optB88-vdW": 0.33, "RPBE": 0.44, "range": "0.11 eV, 29% of their mean size (0.06 eV without RPBE)", "signs": "agree"}, "in_rev-vdW-DF2": {"apart": {"Ni(dmap)*": "Ni to 2 Ni and 3 Si; O to 1 Si", "Ni*": "Ni to 3 Ni and 3 Si", "dmap*": "O to 1 Si; N to 1 Si"}, "along_the_path": {"before": {"eV_against_the_top_on_the_structures_mesh": -0.72, "parting_Ni1–N12_Å": 2.06, "bonded": "Ni to 2 Ni and 3 Si; O to 1 Si"}, "top": {"eV_against_the_top_on_the_structures_mesh": 0.0, "parting_Ni1–N12_Å": 2.9, "bonded": "Ni to 3 Ni and 3 Si; O to 1 Si"}, "after": {"eV_against_the_top_on_the_structures_mesh": -0.24, "parting_Ni1–N12_Å": 3.23, "bonded": "Ni to 3 Ni and 3 Si; O to 1 Si; N to 1 Si"}}, "at_the_top": {"bonds_to_the_slab_Å": {"Ni1–Si(s)": [2.19, 2.25, 2.26], "Ni1–Ni(s)": [2.44, 2.63, 2.69], "O8–Si(s)": [1.68]}, "own_bonds_Å": {"C2–C6": 1.52, "C6–O8": 1.43, "C6–C9": 1.53, "C9–N12": 1.47, "N12–C13": 1.47, "N12–C17": 1.47}, "bader_charge_e": -1.06, "bader_charges_e": {"Ni1": -0.29, "C2": 0.01, "C6": 0.52, "O8": -1.36, "C9": 0.31, "N12": -0.95, "C13": 0.31, "C17": 0.3}, "work_function_eV": {"clean": 4.92, "with_it": 3.81}, "d_band_centre_of_the_bonded_atoms_when_clean_eV": -2.14, "largest_move_of_a_slab_atom_Å": 0.28, "structure_Å": "Ni1 0.00 0.00 0.35; C2 3.27 3.44 3.15; H3 2.94 4.48 2.96; H4 4.17 3.26 2.54; H5 3.53 3.35 4.21; C6 2.16 2.46 2.80; H7 1.30 2.66 3.46; O8 1.63 2.67 1.48; C9 2.64 1.03 3.02; H10 3.55 0.85 2.42; H11 2.93 0.96 4.10; N12 1.67 -0.04 2.71; C13 2.21 -1.32 3.17; H14 1.55 -2.14 2.84; H15 3.21 -1.49 2.74; H16 2.30 -1.34 4.28; C17 0.35 0.19 3.31; H18 -0.29 -0.67 3.09; H19 -0.11 1.09 2.88; H20 0.42 0.31 4.41; Ni(s) 0.74 -1.67 -1.63; Ni(s) 1.28 1.04 -1.44; Si(s) -0.78 1.89 -0.62; Si(s) -1.19 -1.76 -0.19; Ni(s) -2.55 0.21 -0.24; Si(s) 2.13 -0.62 0.01; Si(s) 2.30 2.59 -0.05"}}, "run_times": ["a search for a fragment's poses with the learned potential PET-MAD (110 atoms): 758 s on 16 vCPUs (Intel Xeon).", "a search for a step's saddles with the learned potential PET-MAD (110 atoms): 1,467 s on 16 vCPUs (AMD EPYC).", "rev-vdW-DF2 search for a saddle and its ends in our DFT code, with the learned potential PET-MAD choosing the steps, 2 runs (110 atoms): 860 to 896 s each on 16 vCPUs (AMD EPYC).", "rev-vdW-DF2 relaxation of a slab in our DFT code (90 atoms): 40 s on 16 vCPUs (AMD EPYC).", "rev-vdW-DF2 single point on a slab in our DFT code, with a search for lower electronic states, 3 runs (90 to 110 atoms): 27 to 1,184 s each on 16 vCPUs (AMD EPYC, Intel Xeon).", "r²SCAN+rVV10 single point on a slab in our DFT code, with a search for lower electronic states, 2 runs (90 to 110 atoms): 126 to 180 s each on 16 vCPUs (AMD EPYC).", "optB88-vdW single point on a slab in our DFT code, with a search for lower electronic states, 2 runs (90 to 110 atoms): 44 to 141 s each on 16 vCPUs (AMD EPYC).", "RPBE single point on a slab in our DFT code, with a search for lower electronic states, 2 runs (90 to 110 atoms): 29 to 152 s each on 16 vCPUs (AMD EPYC, Intel Xeon).", "searches for saddles and their ends with a learned potential, and not DFT (110 atoms): 45 s on one shared H100.", "rev-vdW-DF2 force constants of an adsorbate by finite differences in our DFT code, 4 runs (110 atoms): 494 to 3,118 s each on 16 vCPUs (AMD EPYC, Intel Xeon)."]}